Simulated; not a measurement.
{"formula": "Ba2LaTaO6", "space_group": "C2/m", "property": "point defect", "of": {"defect": "F on O's site", "site": ["O", "4i", 0.2738, 0, 0.2023]}, "method": {"name": "r²SCAN supercell at one k-point, searched from several starting structures in PBEsol, relaxed in VASP, given its energies by single points in our DFT code, corrected for its size, and set against HSE06's band edges", "program": "VASP 6.6.1 for the supercells' structures, with our DFT code for their energies, our DFT code for the band edges and the permittivity, and pydefect 0.10.1 for the correction", "known_error": "Twenty donors' levels were 0.15 eV from measured ones on average, but the seven deeper than 0.1 eV were 0.4 off and the worst 1.4; formation energies were 0.5 eV off for Schottky and Frenkel pairs, nearly all in halides, and a like calculation of neutral oxygen vacancies was 0.8 eV off. All those tests but the oxygen vacancies' had VASP's energies for the supercells, and not our DFT code's. The cells weren't relaxed again in our DFT code, which would usually change the energies only slightly. A capture's relaxation and emission peak are more sensitive to that."}, "notes": ["Charges from +1 to −1 were calculated, in a supercell of 60 atoms whose images lie 10.5 Å apart. There, at one mean-value k-point, away from Γ, VASP relaxed twelve defect structures with PBEsol, and then, with r²SCAN, the best at each charge that the defect held. A relaxation stops, often at its first step in the second functional, once it is predicted to gain under 4 meV more in the first or 8 meV in the second, and that gain is counted. One that runs out of steps may have up to 50 meV left. The size correction (after Kumagai and Oba) uses a static permittivity of 30 to 48 by axis. Of two sites it is on the one that is lowest at a charge of +1, by 0.04 eV in PBEsol. Its other charges were started only there, and on another site its levels may differ.", "Only the nearest neighbours are listed, so longer bonds may be left out. In such a compound of Ta, HSE06's gap may be too wide as well as too narrow, and the levels' depths err with it. The edges' error also passes into the formation energies of charged states, and of those with a shallow or localised carrier.", "The remaining notes are on the crystal's structure and ground state.", "In a wide-gap oxide of Ti, V, Nb, Ta, Mo or W, the gap in r²SCAN is typically 0 to 15% below the measured edge of absorption, by our tests."], "values": {"host_band_gap_eV": 5.1, "stable_charges": [1, 0], "further_charges_may_be_stable": true, "transition_levels": [{"charges": "+1/0", "above_valence_band_eV": 4.86, "below_conduction_band_eV": 0.24, "kind": "electron localised at the defect"}], "formation_energy_with_fermi_level_at_valence_band_top_eV": {"+1": -3.4, "0": 1.46, "-1": 7.12}, "formation_energy_with_fermi_level_in_mid_gap_eV": -0.85, "growth_for_these_energies": {"favours_the_defect": "most", "chemical_potentials_from_elements_at_0_K_eV": {"F": -5.74, "O": -4.98}, "in_equilibrium_with": ["elemental Ta", "solid BaF₂ from the Materials Project", "solid LaOF from the Materials Project"]}, "unpaired_electrons": {"+1": 0, "0": 1}, "capture_of_a_carrier": {"charge_before": 0, "captures": "hole", "zero_phonon_line_eV": 4.86, "relaxation_energy_eV": 0.78, "mean_phonon_energy_meV": 80, "huang_rhys_factor": 9.7, "classical_barrier_to_nonradiative_capture_eV": 5.32, "emission_peak_if_radiative_eV": 4.08, "emission_width_at_300_K_eV": 0.62}}, "structure": {"cell": {"a": 10.533, "b": 6.094, "c": 6.169, "beta": 125.14}, "sites": [["Ba", "4i", 0.2479, 0, 0.7412], ["La", "2a", 0, 0, 0], ["Ta", "2d", 0, 0.5, 0.5], ["O", "4i", 0.2738, 0, 0.2023], ["O", "8j", 0.0394, 0.269, 0.3145]], "relaxed_in": "r²SCAN", "starting_structure": "a calculated one from the Materials Project"}, "ground_state": {"method": "r²SCAN", "program": "our DFT code", "energy_above_hull_meV_per_atom": 0, "magnetic_order": "none"}, "notes_on_the_results": {"notes": ["Aligned by the mean electrostatic potential, HSE06's valence-band top lies 0.72 eV below r²SCAN's, and its conduction-band bottom 0.24 eV above r²SCAN's, whose gap is 4.14 eV with the supercell's settings. These values leave out spin–orbit coupling, which hardly changes the ground state's gap. Unless it is said below, a deep level stays put while those edges move, so its depth changes by that edge's shift.", "The formation energies and levels are from single points in our DFT code with r²SCAN, at the same k-point, on the structures that VASP relaxed: the perfect cell's and the defect's at charges of +1 and −1, and also as the trapped electron distorts it. The elements' energies are our DFT code's too, as the chemical potentials are. The structures, the spins, the orbitals that decide which states count and the relaxation that follows a capture are VASP's. So are r²SCAN's own gap and band edges above, and the energy by which the perfect crystal traps a carrier, which therefore compares only roughly with the energies here.", "At the level (+1/0) the electron is localised on a single Ta (one with 1 F and 5 O neighbours). Its energy is taken from the orbital that it fills, in the distorted cell with that orbital empty, since r²SCAN would spread it out, and moves with the conduction-band bottom from r²SCAN to HSE06. It isn't known whether the defect can turn negative, since no starting structure put a second electron into the first one's distortion.", "At a charge of +1, it has 1 Ta at 2.23 Å, 1 La at 2.44 Å and 3 Ba at 2.70 to 3.15 Å, where O had 1 Ta at 2.00 Å, 1 La at 2.39 Å and 3 Ba at 2.70 to 3.09 Å. At a charge of 0 the defect has the localised electron. 67% of its orbital is on one Ta. The Ta's 5 bonds to O, of 1.87 to 1.98 Å, lengthen by between 0.01 and 0.07 Å, and its bond to F, of 2.23 Å, hardly changes.", "At a charge of −1 it or the atoms near it can rearrange, but the best such structure that was found misses being stable by 0.56 eV where it comes nearest: it has 1 Ta at 2.31 Å, 1 La at 2.47 Å, 2 Ba at 2.54 to 2.62 Å and 2 O at 2.58 to 2.81 Å, where O had 1 Ta at 2.00 Å, 1 La at 2.39 Å, 1 Ba at 2.70 Å and 1 O at 2.83 Å, and lies 1.0 Å off the site.", "At a charge of 0 the defect can capture a hole from the valence-band top, which frees 4.86 eV. The atoms then move, by 2.2 amu^½ Å in mass-weighted distance, and give 0.78 eV to phonons, so the emission peaks at 4.08 eV. Of that relaxation, 0.36 eV is the correction for the cell's size, mostly for the ions' polarisation beyond it. The motion and its forces are only those within the cell. By the forces that set off that motion, the phonons' mean energy is 80 meV, and so the Huang–Rhys factor is 9.7. That makes the band 0.59 eV wide at half its height in the cold, and 0.62 eV at 300 K. The two states' parabolas cross 5.3 eV up, which is the classical barrier to capture without light. Any error in HSE06's gap passes into these energies. Stiff modes rule the phonons' mean energy, so the Huang–Rhys factor is a lower bound. The hole is taken from its band's edge, though by this method it first traps itself in this crystal, by 0.68 eV, which would lower the zero-phonon line by as much. In our tests in GaN, this method's emission peaks were 0.15 to 0.9 eV too low.", "F₂ and O₂ are taken as no richer than at 1000 K and 1 bar, and all else is at 0 K. With the Fermi level less than 3.40 eV above the valence-band top its energy is below zero, so it would form until it had pushed the Fermi level back."]}, "run_times": {"this_property": ["Our DFT code, r²SCAN single point (10 atoms, 60 k-points): 7 s on 4 vCPUs (AMD EPYC).", "Our DFT code, HSE06 single point with band energies (10 atoms, 3×3×3 k-mesh, bands at 8 k-points): 31 s on 16 vCPUs (AMD EPYC).", "Our DFT code, r²SCAN single point with band energies (10 atoms, 5×5×5 k-mesh, bands at 4 k-points): 15 s on 4 vCPUs (Intel Xeon).", "Our DFT code, r²SCAN DFPT Γ-point phonons, permittivity and Born charges with their ground state (10 atoms, 60 k-points, further k-points of its own for the field's response): 18 s on 16 vCPUs (AMD EPYC).", "pydefect, finite-size charge corrections, 17 runs: 2 to 3 s each on 4 vCPUs, summing to 38 s.", "Our DFT code, r²SCAN single point, 4 runs (60 atoms, 1 k-point): from 25 s to 30 s (both of those: charged cell) on 4 vCPUs (Intel Xeon), summing to 1.8 min.", "Our DFT code, r²SCAN single point with band energies (10 atoms, 5×5×5 k-mesh, bands at 16 k-points): 26 s on 4 vCPUs (Intel Xeon).", "Its runs, timed or not, include those on the perfect crystal, and any on an element, but not those behind its hull of competing phases."]}}